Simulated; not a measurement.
{"formula": "ZrCo3B2", "space_group": "P6/mmm", "property": "vacancy", "of": {"defect": "B vacancy", "charge": 0}, "method": {"name": "r²SCAN supercell, relaxed in a fixed cell", "program": "dft", "known_error": "In 25 pure metals the vacancy's energy was 0.3 eV from the measured one on average and up to 1.1 eV off; no alloy or metallic compound was checked, and of magnetic compounds only two oxides, whose O vacancies were 0.3 and 0.9 eV too high."}, "notes": ["The remaining notes are on the crystal's structure and ground state.", "A real form can lie above another if it is made at high pressure or temperature. DFT can also misrank two forms, as r²SCAN puts rutile above anatase, and hcp Co above bcc.", "r²SCAN puts the magnetic metals Cr, Fe and Co too low in energy beside many of their compounds, so one that has been made can seem unstable, most of all where that element is among its competing phases."], "caution": "Some of these results are doubtful; see the notes after them.", "values": {"formation_energy_with_its_atom_put_in_its_element_eV": null, "element_as": null, "change_of_net_moment_muB": null}, "structure": {"cell": {"a": 4.834, "c": 3.008}, "sites": [["Zr", "1a", 0, 0, 0], ["Co", "3g", 0.5, 0, 0.5], ["B", "2c", "1/3", "2/3", 0]], "relaxed_in": "r²SCAN", "starting_structure": "a calculated one from the Materials Project"}, "ground_state": {"method": "r²SCAN", "program": "dft", "energy_above_hull_meV_per_atom": 57, "magnetic_order": "none"}, "notes_on_the_results": {"notes": ["Another defect let the crystal relax to a form that is 6 meV per atom lower, so the crystal may be unstable, though in a metal so small a gain may come from the sampling of k-points.", "Its energy isn't settled. It changes the moments of atoms over 5.3 Å away by up to 0.3 μB, so either its own holes or electrons have settled far from it, or the whole supercell has turned magnetic. In a supercell of 72 atoms that repeats every 9.7 Å, the calculation gave 1.78 eV for the vacancy, against α-rhombohedral B (space group R-3m). The cell's net moment changed by 0.43 μB. A lone vacancy's energy in this crystal may be very different, so nothing here counts as a value. A learned potential (PET-OMat) gave DFT its first guess.", "The remaining notes are on the crystal's structure and ground state.", "Another structure of this formula, one from the Materials Project in space group R-3m, lies 10 meV per atom below the crystal."]}, "run_times": {"this_property": ["The learned potential PET-OMat, relaxations of a supercell with a vacancy (71 atoms, 1 defect position): 30 s on 16 vCPUs (Intel Xeon).", "r²SCAN relaxation in a fixed cell, 3 runs (3×3×3 k-mesh, 4 steps): from 51 s (72 atoms) to 3.0 min (71 atoms, spin-polarised) on 16 vCPUs (Intel Xeon), summing to 5.6 min.", "r²SCAN single point, 4 runs (71 atoms, spin-polarised): from 52 s (3×3×3 k-mesh) to 4.2 min (192 k-points) on 16 vCPUs, summing to 12 min.", "r²SCAN single point, 2 runs (6 atoms): 11 s (324 k-points) and 34 s (2,304 k-points) on 4 vCPUs (Intel Xeon).", "Together these used 4.9 vCPU-hours.", "Its runs, timed or not, include those on the perfect crystal, but not any shared ones behind its element's energy."]}}